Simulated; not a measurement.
{"formula": "SrLaAuTe3", "space_group": "Cmcm", "property": "spin–orbit splittings at the band edges", "method": {"name": "r²SCAN with spin–orbit coupling", "program": "dft", "known_error": "In our tests on 11 semiconductors with no atom heavier than tellurium, r²SCAN's split-off energies were typically 5% under the measured ones (in Carrier and Wei, arXiv:cond-mat/0403409), while its gaps are usually too narrow, and its spin splittings have had only one test against measurement (Sakano et al., arXiv:1205.3005)."}, "notes": ["The bands, and so the gap, were made self-consistent with spin–orbit coupling, with no atom moved.", "The crystal has an inversion, which with time reversal keeps every level twofold, so no band's spins are split.", "Coordinates of k are in the reciprocal axes of the conventional cell.", "The remaining notes are on the crystal's structure and ground state.", "Without spin–orbit coupling, a narrow gap in r²SCAN+rVV10 of a compound of Sb, Te, Hg or Tl can be too wide as well as too narrow.", "With spin–orbit coupling a gap in r²SCAN+rVV10 is usually too narrow, so it needn't be nearer the real one than the gap without."], "structure": {"cell": {"a": 4.455, "b": 14.752, "c": 11.721}, "sites": [["Sr", "4c", 0, 0.2403, 0.25], ["La", "4a", 0, 0, 0], ["Au", "4c", 0, 0.5307, 0.25], ["Te", "4c", 0, 0.9113, 0.25], ["Te", "8f", 0, 0.3514, 0.5661]], "relaxed_in": "r²SCAN+rVV10", "starting_structure": "a calculated one from the Alexandria database"}, "values": {"r²SCAN_gap_without_the_coupling_eV": 1.18, "r²SCAN_gap_with_the_coupling_eV": 1.01, "valence_top_at": "Γ", "conduction_bottom_at": "near k = (0, 0.75, 0)", "valence_spin_splitting_meV": 0, "valence_spin_splitting_coefficient_α_eV_Å": 0, "conduction_spin_splitting_meV": 0, "conduction_spin_splitting_coefficient_α_eV_Å": 0}, "ground_state": {"method": "r²SCAN+rVV10", "program": "dft", "energy_above_hull_meV_per_atom": 45, "magnetic_order": "none"}, "notes_on_the_results": {"notes": ["Without the coupling, the valence edge at Γ has three levels within 204 meV. With it, the second pair of levels there lies 97 meV lower than the first, and the third 589 meV lower. The closest fit to one threefold level has a split-off energy of 515 meV. That doesn't count as a value, since without the coupling another level lies 643 meV lower, and the coupling here may be strong enough to mingle the two.", "Without the coupling, the conduction edge isn't a threefold level that lies clear of the other bands, so it gets no split-off energy."]}, "run_times": {"this_property": ["r²SCAN single point, 2 runs (12 atoms): 10 s (24 k-points) and 25 s (120 k-points) on 4 vCPUs (AMD EPYC).", "r²SCAN single point with band energies (12 atoms, 24 k-points, bands at 62 k-points): 13 s on 16 vCPUs (AMD EPYC).", "r²SCAN single point with band energies (12 atoms, 24 k-points, bands at 12 k-points): 19 s on 4 vCPUs (AMD EPYC).", "r²SCAN+SOC single point with band energies (12 atoms, 24 k-points, with a search for the band edges over many further k-points): 27 s on 16 vCPUs (AMD EPYC).", "Together these used 14 vCPU-minutes."]}}